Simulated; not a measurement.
{"formula": "Na3Ca3IO8", "space_group": "R-3m", "property": "spin–orbit splittings at the band edges", "method": {"name": "r²SCAN with spin–orbit coupling", "program": "dft", "known_error": "In our tests on 11 semiconductors with no atom heavier than tellurium, r²SCAN's split-off energies were typically 5% under the measured ones (in Carrier and Wei, arXiv:cond-mat/0403409), while its gaps are usually too narrow, and its spin splittings have had only one test against measurement (Sakano et al., arXiv:1205.3005)."}, "notes": ["The bands, and so the gap, were made self-consistent with spin–orbit coupling, with no atom moved.", "The crystal has an inversion, which with time reversal keeps every level twofold, so no band's spins are split.", "The remaining notes are on the crystal's structure and ground state.", "The gap in r²SCAN is typically 20 to 30% too narrow, by our tests."], "structure": {"cell": {"a": 6.767, "c": 16.332}, "sites": [["Na", "9d", 0.5, 0, 0.5], ["Ca", "9e", 0.5, 0, 0], ["I", "3a", 0, 0, 0], ["O", "6c", 0, 0, 0.2632], ["O", "18h", 0.1331, 0.8669, 0.0661]], "relaxed_in": "r²SCAN", "starting_structure": "a calculated one from the Alexandria database"}, "values": {"r²SCAN_gap_without_the_coupling_eV": 1.49, "r²SCAN_gap_with_the_coupling_eV": 1.49, "valence_top_at": "Γ", "conduction_bottom_at": "Γ", "valence_spin_splitting_meV": 0, "valence_spin_splitting_coefficient_α_eV_Å": 0, "conduction_spin_splitting_meV": 0, "conduction_spin_splitting_coefficient_α_eV_Å": 0}, "ground_state": {"method": "r²SCAN", "program": "dft", "energy_above_hull_meV_per_atom": 61, "magnetic_order": "none"}, "notes_on_the_results": {"notes": ["Without the coupling, the valence edge at Γ has three levels within 147 meV. With it, the second pair of levels there lies 17 meV lower than the first, and the third 157 meV lower. The closest fit to one threefold level has a split-off energy of 27 meV. That doesn't count as a value, since unrelated levels can fit so small an energy by chance.", "Without the coupling, the conduction edge isn't a threefold level that lies clear of the other bands, so it gets no split-off energy."]}, "run_times": {"this_property": ["r²SCAN+SOC single point with band energies (15 atoms, 50 k-points, with a search for the band edges over many further k-points): 16 s on 16 vCPUs (Intel Xeon)."]}}